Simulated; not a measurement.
{"material": "amorphous SiO₂/largely crystalline HfO₂ with an oxide layer of 75% La and 25% Nb", "family": "dipole layers between amorphous silica and largely crystalline hafnia", "design": {"dopant": "Nb", "codopant": "La", "share": 75}, "added_cations_1e14_per_cm2": {"La": 5.44, "Nb": 1.81}, "method": "Learned potentials made this structure. NEP89 quenched the two films, and PET-MAD relaxed them, and then, with every mass set to 25 u, melted the middle of the stack at 5000 K, held it at 3200 K for 4.5 ps, cooled it to 1400 K in 9 ps and then to 100 K, and relaxed it. r²SCAN at 500 eV (PAW, Γ point, dipole correction) then relaxed it for up to 12 steps, towards 0.12 eV/Å. Atoms tagged 0 stayed where the potentials put them, and those tagged 2 moved as one body. The undoped stacks' and crystalline oxides' values were calculated beforehand in the DFT code, with the same PAW files. A threshold shift is the vacuum step of a blank, which is the same stack with a layer of HfO₂, less this stack's.", "check_against_measurements": "This method missed its check: for six elements, differences between mean shifts were 0.32 V off, where 0.25 was allowed and predicting no change gives 0.44. That supports a large change's direction, and not its size. The other quantities are unchecked. No measured shift was compared for Nb.", "limits": "There is no silicon channel, gate metal or fixed charge, and the layer was put at the interface by hand. The potentials have no explicit long-range electrostatics. PET-MAD's energies favour large dipoles more than r²SCAN's do, so it probably exaggerates differences between layers. The slab's free faces can set its gap. The melt's height is fixed by an assumed volume for each oxide, which the added thickness mostly repeats.", "note": "This is one small glass. Its step scatters from glass to glass by 0.6 to 1.2 V, depending on the layer, so only the mean of many is a prediction. A state's shares are as the DFT code divides it among the atoms, and another division would give other shares.", "zero_of_the_shifts": "The blank only adds HfO₂ to HfO₂, which should shift nothing, yet its vacuum step lies 0.26 ± 0.05 V from that of the stack with no layer, for an unknown cause. So the zero of these shifts is unsure by about that much, and those from the blank were mostly more negative than the measured ones.", "threshold_shift_of_all_cells_V": {"mean": -0.548, "standard_error": 0.065, "cells": 128, "mean_from_the_stack_with_no_layer": -0.283}, "r2SCAN": {"vacuum_step_hafnia_less_silica_eV": -1.221, "slab_gap_eV": 3.598, "highest_filled_state_shares": {"O": 0.96, "Si": 0.0, "Hf": 0.02, "La": 0.01, "Nb": 0.01}, "lowest_empty_state_shares": {"O": 0.32, "Si": 0.0, "Hf": 0.06, "La": 0.02, "Nb": 0.59}, "threshold_shift_V": -0.131, "largest_force_left_eV_per_angstrom": 0.335, "dopants": {"La": {"effective_coordination_number": 5.32, "oxygen_bond_angstrom": 2.42, "share_of_its_oxygens_on_Si": 0.7, "share_of_its_oxygens_on_Hf": 0.4}, "Nb": {"effective_coordination_number": 5.03, "oxygen_bond_angstrom": 1.952, "share_of_its_oxygens_on_Si": 0.1, "share_of_its_oxygens_on_Hf": 0.8}}, "Si_O_Si_bridges": 40, "oxygens_on_one_Si": 16, "O_O_bonds": 0}, "structure_from_the_learned_potentials": {"cell_angstrom": [10.5, 10.5, 29.0], "elements": "O O O O Si O O Si O Si O Si O O O O O Si Si O O Si Si Si O Si O O O Si O O O Si Si O O O Si O Si O O Si O Si O O Si O O O O O Si O O O O O O Si O Si Si O O O Si O O Si O O Hf O O O O O Hf O Hf Hf O O O Hf Hf O Hf Hf O O Hf Hf O O O O O O O O O Hf O O Hf Hf O O O O O O O Hf O O O Hf Hf Hf O Hf Hf O O O Hf O O O Hf O O O Hf O Hf O Hf O La O O La O La Nb O La O O O O O O O La O O La O Nb", "tags": "1110101011001110101010100111111101010000011100000000000110011100111100011122121222121121222221111111221212212122121121211121112222122112211121221111111111111111111111", "positions_angstrom": [[2.352, 5.645, 11.608], [7.859, 8.038, 9.724], [0.153, 0.655, 11.512], [5.884, 2.443, 5.348], [9.955, 1.87, 10.643], [0.564, 1.267, 5.263], [5.129, 8.617, 14.367], [8.22, 1.629, 8.148], [9.116, 5.988, 8.736], [2.27, 5.483, 13.279], [4.979, 0.571, 7.113], [3.121, 4.092, 7.531], [5.368, 6.144, 13.346], [0.596, 9.354, 9.606], [1.648, 9.016, 12.048], [8.508, 2.124, 5.108], [9.831, 2.966, 11.828], [9.2, 8.319, 5.725], [1.644, 8.382, 8.834], [8.0, 7.351, 5.119], [5.59, 0.857, 9.709], [5.835, 0.018, 8.366], [8.485, 7.812, 11.214], [1.862, 1.843, 8.625], [3.276, 1.653, 5.479], [4.477, 7.883, 8.878], [8.591, 1.772, 9.743], [3.001, 4.85, 9.03], [0.417, 4.679, 10.07], [1.847, 5.466, 10.044], [8.034, 4.539, 10.527], [1.502, 6.929, 9.496], [7.012, 6.582, 7.396], [9.391, 5.299, 10.158], [3.934, 6.487, 6.018], [3.166, 8.848, 9.222], [9.583, 1.3, 7.345], [5.411, 6.386, 5.323], [4.66, 1.943, 6.298], [0.157, 7.94, 5.076], [6.974, 6.236, 5.795], [9.438, 9.033, 11.706], [3.11, 1.73, 9.63], [9.022, 2.986, 13.282], [1.915, 0.639, 7.534], [9.534, 1.0, 5.741], [1.792, 3.168, 7.663], [2.84, 7.321, 5.158], [8.152, 7.243, 8.356], [7.395, 0.229, 7.96], [2.162, 9.77, 5.272], [4.149, 7.168, 7.459], [7.429, 4.682, 5.476], [3.195, 5.057, 6.243], [1.643, 8.293, 5.656], [7.432, 7.476, 12.336], [4.782, 7.068, 10.225], [9.048, 9.944, 5.474], [7.467, 2.858, 7.39], [9.563, 6.542, 11.257], [8.454, 1.512, 13.547], [5.673, 7.076, 14.605], [4.41, 3.12, 7.387], [1.981, 0.748, 5.888], [4.395, 1.448, 10.62], [0.588, 2.062, 9.541], [5.646, 8.946, 8.532], [3.916, 0.336, 11.708], [7.337, 3.072, 5.782], [9.196, 7.953, 7.328], [1.437, 8.235, 7.252], [0.415, 9.569, 11.224], [0.83, 5.619, 14.11], [5.447, 9.082, 17.699], [2.155, 0.486, 23.496], [0.403, 6.885, 23.92], [10.344, 3.957, 17.942], [2.159, 9.733, 21.912], [3.115, 5.608, 19.041], [5.656, 9.74, 21.908], [9.154, 0.487, 23.494], [5.656, 7.213, 22.109], [9.177, 9.367, 19.749], [5.655, 0.49, 23.493], [7.529, 3.796, 19.979], [2.173, 5.263, 16.32], [5.655, 1.963, 22.103], [7.648, 0.633, 17.654], [7.407, 8.327, 22.392], [7.406, 4.444, 23.865], [5.655, 5.739, 23.497], [0.407, 3.072, 22.394], [3.907, 4.444, 23.869], [0.248, 3.123, 20.278], [4.852, 10.013, 15.849], [0.165, 1.921, 18.234], [4.927, 3.663, 17.931], [0.758, 5.757, 19.961], [0.946, 0.568, 14.488], [7.288, 8.77, 20.193], [0.406, 4.442, 23.866], [9.156, 7.208, 22.1], [0.929, 0.129, 17.495], [7.409, 6.887, 23.919], [8.67, 6.466, 19.055], [7.406, 3.077, 22.392], [2.156, 7.205, 22.106], [3.684, 0.878, 14.7], [3.904, 8.325, 22.396], [9.422, 4.826, 19.683], [7.406, 9.694, 23.867], [0.404, 9.692, 23.863], [2.728, 9.194, 15.722], [2.156, 1.955, 22.105], [3.912, 0.378, 20.044], [3.831, 8.184, 20.185], [3.904, 6.885, 23.924], [5.714, 4.48, 19.754], [9.157, 1.958, 22.105], [7.972, 4.22, 13.307], [4.017, 3.357, 20.307], [2.023, 4.108, 19.876], [3.905, 3.076, 22.394], [4.02, 5.342, 17.27], [5.621, 6.056, 18.638], [1.648, 7.484, 15.563], [2.155, 5.736, 23.498], [5.655, 4.491, 21.91], [3.905, 1.635, 23.92], [3.907, 9.694, 23.869], [4.12, 1.789, 18.771], [7.404, 1.637, 23.918], [9.153, 9.736, 21.909], [2.173, 2.451, 18.746], [5.296, 9.543, 19.704], [9.156, 4.485, 21.908], [0.406, 1.634, 23.924], [0.411, 8.483, 20.201], [2.009, 7.4, 19.491], [9.609, 5.444, 16.044], [9.155, 5.738, 23.492], [7.217, 7.212, 15.136], [0.406, 8.322, 22.391], [2.158, 4.484, 21.913], [7.248, 7.302, 17.506], [2.845, 6.921, 13.867], [4.952, 6.497, 15.99], [3.83, 8.378, 12.114], [8.494, 9.321, 17.794], [9.022, 6.362, 13.89], [2.003, 0.568, 16.033], [3.742, 0.747, 17.141], [6.099, 4.755, 11.662], [4.734, 2.811, 11.4], [10.408, 8.185, 15.037], [6.753, 0.224, 15.903], [9.246, 0.795, 19.309], [6.123, 1.032, 18.887], [2.85, 4.031, 13.606], [10.223, 3.284, 14.392], [2.521, 1.832, 13.01], [9.128, 1.604, 16.804], [1.804, 7.572, 17.604], [9.203, 10.402, 14.816], [1.313, 2.459, 16.362], [0.479, 4.27, 15.864]]}, "structure_after_r2SCAN": {"cell_angstrom": [10.5, 10.5, 29.0], "elements": "O O O O Si O O Si O Si O Si O O O O O Si Si O O Si Si Si O Si O O O Si O O O Si Si O O O Si O Si O O Si O Si O O Si O O O O O Si O O O O O O Si O Si Si O O O Si O O Si O O Hf O O O O O Hf O Hf Hf O O O Hf Hf O Hf Hf O O Hf Hf O O O O O O O O O Hf O O Hf Hf O O O O O O O Hf O O O Hf Hf Hf O Hf Hf O O O Hf O O O Hf O O O Hf O Hf O Hf O La O O La O La Nb O La O O O O O O O La O O La O Nb", "tags": "1110101011001110101010100111111101010000011100000000000110011100111100011122121222121121222221111111221212212122121121211121112222122112211121221111111111111111111111", "positions_angstrom": [[2.276, 5.549, 11.52], [7.754, 7.954, 9.755], [0.192, 0.623, 11.403], [5.884, 2.443, 5.348], [9.935, 1.86, 10.622], [0.564, 1.267, 5.263], [4.663, 8.036, 14.331], [8.22, 1.629, 8.148], [9.141, 6.022, 8.731], [1.94, 5.127, 13.125], [4.979, 0.571, 7.113], [3.121, 4.092, 7.531], [5.14, 5.861, 13.012], [0.568, 9.336, 9.524], [1.546, 8.917, 11.995], [8.508, 2.124, 5.108], [9.669, 2.843, 11.88], [9.2, 8.319, 5.725], [1.616, 8.328, 8.827], [8.0, 7.351, 5.119], [5.605, 0.884, 9.695], [5.835, 0.018, 8.366], [8.354, 7.835, 11.273], [1.862, 1.843, 8.625], [3.276, 1.653, 5.479], [4.477, 7.848, 8.884], [8.586, 1.725, 9.729], [2.949, 4.826, 9.029], [0.271, 4.654, 10.111], [1.717, 5.402, 9.992], [7.889, 4.384, 10.265], [1.375, 6.869, 9.459], [7.012, 6.582, 7.396], [9.222, 5.232, 10.12], [3.934, 6.487, 6.018], [3.132, 8.73, 9.274], [9.583, 1.3, 7.345], [5.411, 6.386, 5.323], [4.66, 1.943, 6.298], [0.157, 7.94, 5.076], [6.974, 6.236, 5.795], [9.398, 9.039, 11.551], [3.074, 1.597, 9.639], [8.511, 2.696, 13.088], [1.915, 0.639, 7.534], [9.534, 1.0, 5.741], [1.792, 3.168, 7.663], [2.84, 7.321, 5.158], [8.152, 7.243, 8.356], [7.395, 0.229, 7.96], [2.162, 9.77, 5.272], [4.149, 7.168, 7.459], [7.429, 4.682, 5.476], [3.195, 5.057, 6.243], [1.643, 8.293, 5.656], [7.452, 7.898, 12.585], [4.794, 6.937, 10.159], [9.048, 9.944, 5.474], [7.467, 2.858, 7.39], [9.194, 6.401, 11.333], [8.055, 1.182, 13.174], [5.238, 6.502, 14.47], [4.41, 3.12, 7.387], [1.981, 0.748, 5.888], [4.334, 1.212, 10.635], [0.586, 2.144, 9.545], [5.604, 8.957, 8.562], [3.886, 0.005, 11.596], [7.337, 3.072, 5.782], [9.196, 7.953, 7.328], [1.437, 8.235, 7.252], [0.379, 9.526, 11.133], [0.444, 5.243, 13.772], [4.759, 8.422, 17.516], [1.494, -0.151, 23.271], [-0.259, 6.248, 23.695], [9.584, 3.394, 17.634], [1.497, 9.096, 21.687], [2.517, 5.002, 18.887], [4.995, 9.103, 21.683], [8.493, -0.15, 23.269], [4.994, 6.576, 21.884], [8.544, 8.794, 19.536], [4.994, -0.147, 23.268], [6.877, 3.102, 19.823], [1.742, 4.488, 16.126], [4.994, 1.326, 21.878], [7.054, 0.028, 17.371], [6.745, 7.69, 22.167], [6.745, 3.808, 23.64], [4.994, 5.102, 23.272], [-0.254, 2.435, 22.169], [3.245, 3.807, 23.644], [-0.395, 2.514, 20.027], [4.205, 9.415, 15.765], [-0.487, 1.286, 17.923], [4.305, 3.053, 17.724], [0.098, 5.121, 19.687], [0.273, 0.038, 14.206], [6.647, 8.156, 19.968], [-0.256, 3.805, 23.64], [8.495, 6.571, 21.874], [0.274, -0.458, 17.247], [6.747, 6.25, 23.694], [7.965, 5.767, 18.868], [6.745, 2.44, 22.166], [1.494, 6.568, 21.881], [3.089, 0.294, 14.56], [3.243, 7.688, 22.171], [8.759, 4.174, 19.509], [6.744, 9.058, 23.642], [-0.257, 9.055, 23.638], [2.068, 8.623, 15.496], [1.494, 1.318, 21.879], [3.286, -0.184, 19.858], [3.183, 7.591, 19.983], [3.242, 6.248, 23.699], [5.082, 3.82, 19.556], [8.495, 1.322, 21.879], [7.383, 3.848, 12.896], [3.366, 2.718, 20.098], [1.397, 3.501, 19.654], [3.244, 2.439, 22.169], [3.49, 4.772, 17.106], [5.012, 5.427, 18.492], [0.963, 6.858, 15.334], [1.494, 5.099, 23.272], [4.994, 3.854, 21.685], [3.243, 0.998, 23.695], [3.245, 9.057, 23.644], [3.457, 1.186, 18.523], [6.743, 1.0, 23.692], [8.492, 9.099, 21.684], [1.527, 1.924, 18.448], [4.649, 8.975, 19.506], [8.495, 3.848, 21.683], [-0.256, 0.997, 23.698], [-0.247, 7.843, 19.96], [1.392, 6.775, 19.261], [9.738, 5.523, 16.014], [8.494, 5.101, 23.266], [6.776, 6.595, 15.02], [-0.255, 7.685, 22.166], [1.496, 3.847, 21.688], [6.596, 6.74, 17.376], [2.525, 6.449, 13.902], [4.538, 5.743, 15.748], [3.616, 7.998, 12.09], [7.87, 8.711, 17.593], [8.607, 5.846, 13.788], [1.313, -0.094, 15.708], [3.029, 0.111, 16.969], [5.789, 4.474, 11.258], [4.546, 2.542, 11.503], [9.888, 7.793, 14.618], [6.118, -0.402, 15.659], [8.627, 0.199, 19.08], [5.465, 0.393, 18.578], [2.443, 3.628, 13.321], [9.286, 3.252, 14.453], [2.287, 1.418, 12.841], [8.47, 1.078, 16.578], [1.368, 6.934, 17.372], [8.45, 9.684, 14.122], [0.648, 1.892, 16.071], [-0.056, 3.778, 15.891]]}, "run_times": ["melt and quench of 2 cells with the learned potential PET-MAD, 64 runs (166 atoms): 2,450 to 6,468 s each on 4 vCPUs (AMD EPYC, Intel Xeon).", "r²SCAN relaxation, 128 runs (166 atoms): 124 to 1,191 s each on 16 vCPUs (AMD EPYC, Intel Xeon).", "HSE06 single point, 4 runs (166 atoms): 526 to 824 s each on 16 vCPUs (AMD EPYC, Intel Xeon)."]}